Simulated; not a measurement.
{"formula": "Na2Ni2FeO6", "space_group": "C2/m", "property": "refractive index and optical absorption", "method": {"name": "r²SCAN+U by independent particles, moved to HSE06's gap, without excitons, local fields, phonons or spin–orbit coupling", "program": "dft", "known_error": "We have no test on magnets, and in our tests on 54 other crystals with direct gaps over 1.2 eV, it missed the refractive index measured below the gap by 3% on average."}, "notes": ["The onsets share the error of HSE06's gap. In our tests on 44 magnetic insulators of 3d metals, HSE06 missed the measured gap, mostly an edge of absorption, by 0.7 eV on average, and was usually too wide.", "The remaining notes are on the crystal's structure and ground state.", "In our tests on oxides, the gap in r²SCAN with a U missed measured ones by 0.5 eV on average, and was about as often too wide as too narrow.", "r²SCAN+U can choose the wrong magnetic order, or give one to a crystal that really has none."], "caution": "Some of these results are doubtful; see the notes after them.", "structure": {"cell": {"a": 5.288, "b": 8.338, "c": 5.751, "beta": 110.55}, "sites": [["Na", "4g", 0, 0.175, 0], ["Ni", "4h", 0, 0.3352, 0.5], ["Fe", "2c", 0, 0, 0.5], ["O", "4i", 0.2802, 0, 0.3089], ["O", "8j", 0.2093, 0.1656, 0.6896]], "relaxed_in": "r²SCAN+U (U = 2.4 eV on Ni and 2.5 eV on Fe)", "starting_structure": "a calculated one from the Open Quantum Materials Database"}, "values": {"refractive_index_at_long_wavelengths": 2.3, "electronic_permittivity": 5.28, "refractive_index_at_589_nm": 2.52, "refractive_index_at_589_nm_by_polarisation": {"at 11° from c": 2.05, "at 32° from a": 2.55, "along b": 2.89}, "birefringence_at_long_wavelengths": 0.654, "birefringence_at_589_nm": 0.837, "abbe_number": null, "onset_of_direct_absorption_at_1_per_μm_eV": 2.31, "onset_above_band_gap_eV": 0.05, "onset_of_direct_absorption_at_10_per_μm_eV": 2.79, "direct_absorption_at_589_nm_per_μm": 0, "efficiency_of_an_ideal_solar_cell_0.5_μm_thick_by_direct_absorption_percent": 13.7}, "ground_state": {"method": "r²SCAN+U", "program": "dft", "energy_above_hull_meV_per_atom": 28, "magnetic_order": "antiferromagnetic", "kind_of_order_is_decided_in_this_method": false}, "notes_on_the_results": {"notes": ["Every transition is moved up by 1.26 eV, which makes the least direct gap 2.30 eV, as in HSE06. The band gap in HSE06 is 2.26 eV, and without phonons nothing is absorbed between the two.", "The transition across r²SCAN+U's least direct gap is weak: its Kane energy 2|p|²/m is 0.01 eV, as a mean over polarisations. No transition at that point up to 3.0 eV higher has a mean Kane energy of 1 eV.", "Some polarisation reaches 1 per μm at 2.30 eV, and each has done so by 2.42 eV. But they don't all reach it at once until 2.66 eV.", "Up to 9 eV, the mean ε₂, smoothed by 0.1 eV, has peaks of 2.5 at 2.9 eV, 9.1 at 4.0 eV and 7.2 at 5.3 eV.", "The mean index rises by 0.2309 from 656 to 486 nm, for an Abbe number of 6.6, which doesn't count, since the crystal absorbs at or near those wavelengths.", "Sunlight (AM1.5G) offers 9.6 mA/cm² above the band gap of 2.26 eV, of which a film 500 nm thick on a mirror, with no reflection at its front, absorbs 7.6. With only the radiative loss of a perfect absorber with that gap, a film's efficiency would be 13.7%. That is as uncertain as the absorption near the edge.", "The shift exceeds the gap that it corrects, so the strength of the absorption near the edge is uncertain. Where that absorption is strong, the index is uncertain too, even at long wavelengths. In a magnet one shift for all transitions is crude, and those within an ion's own shell, which colour many such crystals, are missing.", "The remaining notes are on the crystal's structure and ground state.", "The magnetic order is undecided, since the lowest states are too close to rank with confidence.", "The gap depends on the order: in r²SCAN+U and on the same k-points, another state, with a net moment of 2.0 μB per formula unit, has a gap that is 0.12 eV narrower."]}, "run_times": {"this_property": ["HSE06 single point with band energies (22 atoms, 30 k-points, bands at 7 k-points, spin-polarised): 91 s on 16 vCPUs (Intel Xeon).", "r²SCAN+U single point with independent-particle optics (22 atoms, 192 k-points, 193 bands, k·p interpolation between the k-points, spin-polarised): 56 s on 16 vCPUs (AMD EPYC).", "r²SCAN+U single point with independent-particle optics (22 atoms, 192 k-points, 1 k-point for the optics, 58 empty bands, spin-polarised): 62 s on 16 vCPUs (Intel Xeon).", "Together these used 56 vCPU-minutes."]}}